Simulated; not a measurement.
{"defect": "interstitial H", "place": "2.1 Å into the amorphous Al₂O₃ from interface 1, bixbyite In₂O₃(001) under amorphous Al₂O₃", "stack": "amorphous Al₂O₃ on bixbyite In₂O₃(001)", "series": ["interstitial H in a stack of amorphous Al₂O₃ on bixbyite In₂O₃(001), by its depth at interface 1, bixbyite In₂O₃(001) under amorphous Al₂O₃"], "model": "The clean cell has 230 atoms and is 10.2 × 10.2 Å in the plane. It repeats 15 Å of bixbyite In₂O₃ and 12 Å of amorphous Al₂O₃, with no vacuum. The periodic stack has 15 Å of bixbyite In₂O₃(001), at its own lattice, and 12 Å of amorphous Al₂O₃, with two abrupt interfaces and no hydrogen. The glass was melted and quenched between the crystal's faces, with springs to keep the crystal whole, on the learned potential NEP89, and then annealed on the learned potential PET-MAD, while a restraint kept the layers from polarising along the normal. This one was chosen from 8 that r²SCAN relaxed, by their energies, gaps, built-in fields and odd coordinations. r²SCAN aged it by keeping whichever of 140 local disturbances lowered it, and relaxed its atoms and its period. It is one model of many possible local structures. The disorder of so small a cell leaves a built-in field of about 0.5 V/nm in the film, in HSE06, which shifts its levels with depth.", "method": "Plane-wave PAW DFT in our DFT code, with waves that fade out about a cutoff of 510 eV and end at 561, the one k-point (¼, ¼, ¼) and 0.01 eV of Gaussian smearing. The meta-GGA r²SCAN and the screened hybrid HSE06 each relaxed all the atoms, at a fixed lattice. The learned potential PET-MAD, which knows no charge, relaxed 70 starts near this site and proposed 24 forms. Rough neutral single points, and then the relaxed states' orbitals, suggested which charges could be stable with the Fermi level between about -0.2 and 4.2 eV on HSE06's scale below. No charge past ±4 was tried, nor past ±2 in a cell that differs from the clean one only by an O atom or an added H. r²SCAN relaxed the likeliest forms, and some that were built by rule, with the charge +1, 0, −1 or −2. In each charge that it held, it also relaxed any new form among the lowest two that another learned potential found from those forms and 32 or more distortions. That search had two rounds, whose starts and forms are counted together, repeats included. The second had more and other distortions, and handed up to twice as many forms to r²SCAN. HSE06 relaxed the lowest of them and further starts, with the charge +1, 0 or −1. Each charge's lowest state was then solved again, in every functional, with a free spin and a search for lower electronic states. A charge counts only if it stays at the defect. Its periodic images are removed by this study's own solution of Komsa and Pasquarello's model, with a Gaussian charge and a fitted dipole between layers of calculated permittivity, lined up at the far atoms. As a check, HSE06 relaxed each state again in a cell of twice the area, without that search. A layer's band edges are calculated apart, in the same functional on a k-mesh, and lined up by the potential at its inner atoms. They are the bulk material's, and lack a thin layer's confinement, though a monolayer's are those of the lone sheet. A crystal's have r²SCAN's shift from spin–orbit coupling, which nothing else has, and a glass's lie in the tails of its bands. No energy has vibrations or temperature.", "known_errors": "Against 10 measured levels of dangling bonds at Si and SiC under SiO₂, HSE06 was 0.58 eV off on average (28% of the gap). That failed our check, as it did no better between like cases than predicting no change. On Si its +1/0 levels were on average 0.31 eV too low (28%), and its 0/−1 levels 0.13 eV too high (12%). On SiC those of a C adatom over a second-layer C, which may not be the measured centre, were 2.01 eV too high (62%). Against 46 measured levels of main-group defects in bulk crystals, placed in the middle of such stacks' channels, HSE06 gave a value for 43, and was 0.13 eV off on average (7% of the gap). That missed our marks, but beat predicting no change between like cases. Against 24 measured levels of transition metals placed likewise, HSE06 was 0.18 eV off on average (13% of the gap). That passed our check. Against 9 measured levels in insulators, which are less surely assigned, HSE06 gave a value for 7, and was 0.54 eV off on average (8% of the insulator's calculated gap), mostly too low. That missed our marks, but beat predicting no change between like cases. Against 36 measured valence offsets at insulators, HSE06 was 0.73 eV off on average (36% of their size), mostly too low. That missed our marks, but beat predicting no change between like cases. HSE06's isotropic hyperfine couplings were a median of 22% from 9 measured ones. That missed our marks, but beat predicting no change between like cases. A 4×4 k-mesh moved r²SCAN's formation energies of seven defects by up to 0.03 eV (about 1%) in a stack on Si that is 12 Å wide, and a Si vacancy's by 0.18 eV (about 5%) in one of 11 Å. The search for forms had one round unless the method says two, and it can miss a lower one, above all in a glass. After one round, a harder search put some charge over 0.1 eV lower in r²SCAN in 18 of 70 random defects, by 0.55 eV on average (19% of those formation energies) and up to 1.3. After two, a third round did so in 8 of 50 others, by 0.47 eV on average (23% of those formation energies) and up to 1.0. A state with fewer than two unpaired electrons had our DFT code's light search for lower electronic states, and its standard one lowered none of 180 such states. In 139 defects, VASP's r²SCAN levels on the same structures differed by 0.02 eV on average (0.8% of the first layer's HSE06 gap).", "notes": ["The defect may have further levels in its own layer's wider gap, since a charge whose orbital lies in the bands of bixbyite In₂O₃ can't be kept on it here.", "A level within about 1 eV of an edge of amorphous Al₂O₃ may be that of a carrier which the glass traps by itself, beside the defect.", "At a level outside the gap of bixbyite In₂O₃, one of the two charges would in time give its carrier to those bands. It stays at the defect here, since this thin cell's gap is wider or its own atoms hold it."], "conventions": "Edges, levels and orbitals count from each functional's own valence edge of bixbyite In₂O₃, where that layer comes nearest to the defect. A formation energy has the Fermi level there, and exchanges atoms with H₂ molecules. Atoms keep their numbers in the clean stack. The near atoms' places count from the defect's centre, with z across the layers. Each is at its periodic image nearest that, so a bond may cross the cell's edge. An IAO charge is an atom's charge in our DFT code's intrinsic atomic orbitals. A distortion includes any shift of whole layers against each other, which so small a cell can exaggerate.", "band_edges_eV": {"HSE06": {"bixbyite In₂O₃": {"valence": 0.0, "conduction": 2.6}, "amorphous Al₂O₃": {"valence": -0.09, "conduction": 5.35}}, "HISS": {"bixbyite In₂O₃": {"valence": 0.0, "conduction": 3.55}, "amorphous Al₂O₃": {"valence": -0.17, "conduction": 6.34}}, "TASK": {"bixbyite In₂O₃": {"valence": 0.0, "conduction": 2.67}, "amorphous Al₂O₃": {"valence": -0.04, "conduction": 6.08}}, "r²SCAN": {"bixbyite In₂O₃": {"valence": 0.0, "conduction": 1.67}, "amorphous Al₂O₃": {"valence": 0.03, "conduction": 4.4}}, "G₀W₀ from HSE06, in the bulk crystal, on HSE06's scale, with no like correction to the defect's levels": {"known_error": "G₀W₀'s edges aren't shown to be better than the hybrids'. It has no vertex terms or vibrations, its gap of Si is 1.41 eV, or 26% over the 1.12 measured at room temperature, and a start from r²SCAN made seven crystals' gaps 6 to 15% narrower.", "bixbyite In₂O₃": {"valence": -0.86, "conduction": 2.54}}}, "lowest held charges as the Fermi level rises through the gap of bixbyite In₂O₃": {"HSE06": ["+1"], "HISS": ["+1"], "TASK": ["+1"], "r²SCAN": ["+1"]}, "charge_transition_levels": [{"charges": "+1/−1", "eV": {"HSE06": 4.23, "HISS": 4.8, "TASK": 3.63, "r²SCAN": 3.39}, "against bixbyite In₂O₃": {"over the conduction edge": ["HSE06", "HISS", "TASK", "r²SCAN"]}, "in_HSE06": {"both_charges_can_be_the_lowest": true, "mass_weighted_distortion_angstrom_root_u": 11.1, "note": "The two charges differ in their bonds, so the distortion and any relaxation energy include that rebonding, which may have a barrier.", "from the edges of bixbyite In₂O₃, eV": {"over_valence": 4.23, "under_conduction": -1.63}, "from the edges of amorphous Al₂O₃, eV": {"over_valence": 4.32, "under_conduction": 1.12}, "eV in a cell of twice the area": 4.23}}], "charge_states": [{"charge": "+1", "formation_energy_eV": {"HSE06": -3.45, "HISS": -4.06, "r²SCAN": -2.62}, "in_HSE06": {"net_spin_moment_mu_B": 0, "atoms": [{"atom": "H231", "bonds_angstrom": {"O193": 0.964}, "iao_charge": 0.38}, {"atom": "Al151", "bonds_angstrom": {"O190": 1.724, "O115": 1.739, "O172": 1.741, "O227": 1.809}, "bond_angles_degrees": [97.2, 97.6, 107.9, 113.8, 114.0, 123.1], "iao_charge": 1.31, "iao_charge_in_the_clean_stack": 1.31}, {"atom": "O193", "bonds_angstrom": {"H231": 0.964, "Al147": 1.79, "In48": 2.436}, "bond_angles_degrees": [103.1, 118.0, 123.1], "iao_charge": -0.79, "iao_charge_in_the_clean_stack": -0.91}], "new_bonds_angstrom": {"Al151–O227": 1.81, "O193–H231": 0.96}, "broken_bonds_angstrom": {"Al151–O193": 2.8}, "largest_move_of_a_host_atom_angstrom": {"within 5 Å": 0.94, "beyond": 0.18}, "included_correction_for_periodic_images_eV": 0.06, "near_atoms_angstrom": {"H231": [0.0, 0.0, 0.0], "O193": [-0.49, 0.41, -0.72], "O115": [1.83, -1.11, 0.43], "Al147": [-1.96, 1.35, -0.32], "Al151": [1.76, -1.16, -1.31], "O110": [1.17, 0.97, 2.23], "O178": [-1.37, 2.01, 1.38], "O190": [2.09, 0.43, -1.89], "Al138": [0.37, 2.42, 1.49], "O172": [0.5, -1.98, -2.19], "O197": [-1.34, -0.53, 2.67], "In48": [-1.13, -0.78, -2.75], "Al134": [2.7, 0.01, 1.61], "O120": [-3.19, 0.28, 0.47], "O114": [-2.67, 0.6, -1.98], "Al129": [-1.19, -2.25, 2.29], "O188": [0.84, 3.32, 0.05], "O227": [3.16, -2.0, -2.07]}}, "change of HSE06's formation energy in a cell of twice the area, eV": 0.02, "higher_forms_without_the_electronic_search": {"HSE06": [{"eV_higher": 0.15, "net_spin_moment_mu_B": 0, "new_bonds_angstrom": {"Al138–O193": 2.02, "Al151–O227": 1.81, "O193–H231": 0.97}, "broken_bonds_angstrom": {"In48–O193": 3.44, "Al151–O193": 3.12}}], "r²SCAN": [{"eV_higher": 0.05, "net_spin_moment_mu_B": 0, "new_bonds_angstrom": {"Al151–O227": 1.81, "O193–H231": 0.97}, "broken_bonds_angstrom": {"Al151–O193": 2.82}}, {"eV_higher": 0.18, "net_spin_moment_mu_B": 0, "new_bonds_angstrom": {"Al138–O193": 2.03, "Al151–O227": 1.81, "O193–H231": 0.97}, "broken_bonds_angstrom": {"In48–O193": 3.42, "Al151–O193": 3.11}}, {"eV_higher": 0.71, "net_spin_moment_mu_B": 0, "new_bonds_angstrom": {"O115–H231": 1.04}, "broken_bonds_angstrom": {"O115–Al161": 2.4, "Al133–O165": 2.93, "Al133–O217": 3.14, "Al148–O210": 2.4, "Al150–O196": 3.01}}, {"eV_higher": 0.98, "net_spin_moment_mu_B": 0, "new_bonds_angstrom": {"O199–H231": 0.98}}]}}, {"charge": "−1", "formation_energy_eV": {"HSE06": 5.01, "HISS": 5.55, "r²SCAN": 4.16}, "in_HSE06": {"net_spin_moment_mu_B": 0, "atoms": [{"atom": "H231", "bonds_angstrom": {"Al156": 1.647}, "iao_charge": -0.28}, {"atom": "Al128", "bonds_angstrom": {"O221": 1.744, "O213": 1.794, "O196": 1.808, "O228": 1.831}, "bond_angles_degrees": [93.5, 95.3, 101.4, 105.1, 126.5, 139.0], "iao_charge": 1.35, "iao_charge_in_the_clean_stack": 1.32}, {"atom": "O204", "bonds_angstrom": {"Al150": 1.799, "Al157": 1.898, "Al139": 2.008}, "bond_angles_degrees": [91.8, 96.9, 162.1], "iao_charge": -0.89, "iao_charge_in_the_clean_stack": -0.88}, {"atom": "Al133", "bonds_angstrom": {"O180": 1.824, "O217": 1.881, "O210": 1.939, "O165": 1.962, "O221": 2.001, "O230": 2.086}, "iao_charge": 1.32, "iao_charge_in_the_clean_stack": 1.32}, {"atom": "O196", "bonds_angstrom": {"Al158": 1.777, "Al128": 1.808, "Al150": 2.079}, "bond_angles_degrees": [97.3, 119.3, 143.4], "iao_charge": -0.89, "iao_charge_in_the_clean_stack": -0.88}, {"atom": "Al156", "bonds_angstrom": {"H231": 1.647, "O117": 1.857, "O199": 1.876, "O180": 1.921, "O171": 1.977}, "iao_charge": 1.11, "iao_charge_in_the_clean_stack": 1.31}, {"atom": "O206", "bonds_angstrom": {"Al143": 1.83, "In46": 2.067, "In48": 2.179}, "bond_angles_degrees": [102.2, 103.0, 125.8], "iao_charge": -0.84, "iao_charge_in_the_clean_stack": -0.82}], "new_bonds_angstrom": {"Al133–O230": 2.09, "Al139–O204": 2.01, "Al156–H231": 1.65}, "broken_bonds_angstrom": {"Al128–O204": 2.7, "Al133–O196": 2.93, "Al156–O206": 2.52}, "largest_move_of_a_host_atom_angstrom": {"within 5 Å": 0.53, "beyond": 0.53}, "localised_orbitals": [{"eV": 1.73, "spin": "both", "filling": 1.0, "share_on_the_near_atoms": 0.94, "largest_shares": {"H231": 0.52, "O172": 0.15}}], "included_correction_for_periodic_images_eV": 0.05, "near_atoms_angstrom": {"O193": [-0.47, 0.37, -0.85], "Al151": [0.95, -0.65, -1.07], "O115": [1.84, -0.96, 0.41], "Al147": [-1.87, 1.31, -0.34], "H231": [-0.44, -2.58, -0.53], "O190": [2.0, 0.54, -1.84], "O178": [-1.33, 1.97, 1.44], "O110": [1.25, 0.99, 2.32], "Al138": [0.39, 2.39, 1.53], "O172": [0.51, -1.66, -2.47], "O197": [-1.33, -0.54, 2.73], "In48": [-1.28, -0.65, -2.84], "Al134": [2.77, 0.06, 1.61], "O120": [-3.17, 0.3, 0.45], "O188": [0.91, 3.24, 0.09], "Al129": [-1.17, -2.23, 2.27], "O217": [0.46, -2.77, 1.99], "O114": [-2.73, 0.75, -1.99], "O199": [-2.35, -2.37, 1.01], "O206": [-2.79, -1.84, -1.8], "Al156": [-1.74, -3.57, -0.3], "Al143": [-3.84, -0.56, -1.01], "Al158": [-2.67, 2.76, 2.37], "O210": [0.48, 3.71, 2.68], "O180": [-0.7, -4.87, 0.66], "O221": [-1.53, -3.73, 3.1], "Al133": [0.08, -4.59, 2.29], "O117": [-1.57, -4.7, -1.76], "O230": [2.17, -4.52, 2.18], "Al150": [-0.13, 3.38, 4.43], "O171": [-3.48, -4.39, 0.17], "O196": [-1.94, 3.87, 3.55], "In46": [-3.39, -3.16, -3.27], "O165": [0.62, -4.69, 4.17], "Al157": [-1.89, 1.97, 5.82], "Al128": [-2.19, -4.7, 4.39], "O228": [-1.4, -3.7, 5.7], "O204": [-0.99, 3.63, 5.99], "O213": [-3.92, -4.82, 4.86], "Al139": [-1.37, 3.92, 7.94]}}, "change of HSE06's formation energy in a cell of twice the area, eV": 0.03, "higher_forms_without_the_electronic_search": {"r²SCAN": [{"eV_higher": 0.19, "net_spin_moment_mu_B": 0, "new_bonds_angstrom": {"In3–O212": 2.49, "Al138–H231": 1.65, "Al139–O204": 1.98, "Al143–O199": 2.22, "Al147–H231": 1.73}, "broken_bonds_angstrom": {"O113–Al143": 3.31, "O114–Al147": 3.0, "Al128–O204": 2.89, "Al133–O196": 2.77}}, {"eV_higher": 0.23, "net_spin_moment_mu_B": 0, "new_bonds_angstrom": {"Al129–H231": 1.73, "Al139–O204": 1.99, "Al151–H231": 1.83}, "broken_bonds_angstrom": {"Al128–O204": 2.97, "Al133–O196": 2.54}}, {"eV_higher": 0.36, "net_spin_moment_mu_B": 0, "new_bonds_angstrom": {"Al138–H231": 1.62, "Al139–O204": 1.99, "Al147–H231": 1.81}, "broken_bonds_angstrom": {"O114–Al147": 2.79, "Al128–O204": 2.81, "Al133–O196": 2.72}}, {"eV_higher": 0.47, "net_spin_moment_mu_B": 0, "new_bonds_angstrom": {"In48–H231": 2.05, "Al133–O230": 2.27, "Al138–O193": 1.91, "Al139–O204": 1.98, "Al151–H231": 1.71}, "broken_bonds_angstrom": {"In48–O193": 3.5, "Al128–O204": 2.85, "Al133–O196": 2.9}}]}}], "charges_tried_and_not_held": {"HSE06": {"0": "an electron lay in the stack's own empty states, wholly or in part"}, "r²SCAN": {"0": "an electron lay in the stack's own empty states, wholly or in part", "−2": "an electron lay in the stack's own empty states, wholly or in part"}}, "agreement_of_the_functionals": {"formation_energies_of_one_sign": "2 of 2"}, "run_times": ["r²SCAN relaxation in our DFT code, 27 runs (230 to 231 atoms): 64 to 952 s each on 16 vCPUs (AMD EPYC, AMD EPYC 9755, Intel Xeon, Intel Xeon 6975P-C).", "search of the defect's forms with the learned potential PET-MAD, 2 runs (231 atoms): 253 to 386 s each on 16 vCPUs (AMD EPYC).", "r²SCAN single point with a search for lower states in our DFT code, 3 runs (230 to 231 atoms): 100 to 316 s each on 16 vCPUs (AMD EPYC, Intel Xeon).", "r²SCAN rough single points on the proposed forms in our DFT code, 7 runs (231 atoms): 49 to 242 s each on 16 vCPUs (AMD EPYC, Intel Xeon).", "r²SCAN relaxation in our DFT code, 2 runs (230 to 231 atoms): 10 to 26 s each on one H100.", "relaxations with a learned potential, and not DFT, 4 runs (231 atoms): 10 to 20 s each on one shared H100.", "HSE06 relaxation in our DFT code, 6 runs (230 to 231 atoms): 186 to 4,081 s each on 16 vCPUs (AMD EPYC, Intel Xeon).", "HSE06 single point with a search for lower states in our DFT code (230 atoms): 371 s on 32 vCPUs (AMD EPYC).", "HSE06 single point with a search for lower states in our DFT code, 2 runs (231 atoms): 30 to 31 s each on one H100.", "HISS single point with a search for lower states in our DFT code, 2 runs (231 atoms): 44 to 45 s each on one H100.", "HISS single point with a search for lower states in our DFT code (230 atoms): 462 s on 32 vCPUs (AMD EPYC).", "TASK single point with a search for lower states in our DFT code, 2 runs (231 atoms): 11 s each on one H100.", "TASK single point with a search for lower states in our DFT code (230 atoms): 94 s on 16 vCPUs (AMD EPYC).", "HSE06 relaxation in our DFT code (460 atoms): 26 s on one H200.", "HSE06 relaxation in our DFT code, 2 runs (461 atoms): 32 to 33 s each on one H100."]}